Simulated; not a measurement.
{"step": "Al(C2H5)F* → AlF* + C2H5*", "face": "IrAl(110)", "about": "Part of a network of reactions for the thermal atomic layer deposition of IrAl on itself. The slab was cut from the crystal at rev-vdW-DF2's lattice (a = 3.006 Å), and is 6.5 Å thick, with its lowest 50% of atoms held and Al and Ir outermost. In rev-vdW-DF2 it had the lowest surface energy, by only 1 to 3%, of 8 endings of 5 low-index faces that aren't polar, each in its smallest cell, at chemical potentials midway between those of the film's equilibria with its two neighbouring solids. In rev-vdW-DF2's tests of this slab with Cl, CO and an adatom, a finer k-mesh than the energies' moved an energy of adsorption by up to 0.04 eV (2.2%), a wider cell (where the site was the same) by 0.02 eV (1.0%), and more held layers by 0.08 eV (4.1%), where the percentages are of those energies' mean size.", "method": "Plane-wave PAW DFT in our DFT code. rev-vdW-DF2 made the structures and vibrations, from starts that learned potentials proposed, and r²SCAN+rVV10, optB88-vdW and RPBE are single points on those structures. optB88-vdW is close kin to rev-vdW-DF2, so their agreement shows little, and RPBE has no dispersion, so it binds large fragments too weakly. A star marks what is adsorbed. Each fragment is alone in its cell on a clean face, where a film that grows is crowded and rough. Energies are electronic, with no zero-point energy unless they say so. The slab is Al32Ir32, with its lowest 32 atoms held, in a cell of 1.02 nm² by 25 Å, with a dipole correction. Its k-mesh is 2×2 shifted for structures and 3×3 for energies, which are extrapolated from a Gaussian smearing of 0.2 eV. Each energy had a search for lower electronic states. rev-vdW-DF2's also tested for a magnet, and the other methods have spin only where it found one. Wavenumbers are with the slab held still, so by the reduced mass the stretch of a bond to one of its atoms is too low, by up to about half where that atom is much the lighter. Reactants and products are each at their lowest found, and apart, from runs that aren't among those timed here. Atoms count as bonded within 1.22 times the sum of their covalent radii plus 0.1 Å, and hollows of different stacking aren't told apart.", "search": "The learned potential PET-MAD began 18 scans and 40 guesses with the bonds half made, and refined the lowest, which it also tried at 24 other places. Another learned potential climbed from 32 copies of the lowest tops. DFT tried 2 of the lowest paths, and a lower one may exist. Moves between sites and conformers are taken to be faster than the step. One calculator jumped between all these structures, which is the likely cause of any warning on its trajectory's energy.", "known_errors": ["Against 15 barriers of small molecules on Ru, Rh, Ir and NiAl, derived from measurements (three are those of functionals that match molecular beams, one of them RPBE), the mean absolute error was 0.41 eV (46% of the mean size) in rev-vdW-DF2, 0.50 (55%) in r²SCAN+rVV10, 0.35 (39%) in optB88-vdW and 0.16 (18%) in RPBE. On average rev-vdW-DF2 put the 7 from the gas 0.56 eV (77%) too low, the 5 splittings on the surface 0.29 eV (31%) too low and the 3 recombinations 0.28 eV (22%) too high. In rev-vdW-DF2, 29 differences between them of over 0.2 eV (0.87 on average) were 58% off, and 86% had the right sign. So rev-vdW-DF2 missed our pass mark (0.2 eV and 25%, with differences under 50% off and 85% right in sign). RPBE met it. Trends between faces are barely tested. No measured case had a halogen, a precursor or a large ligand, or was on Mo or a silicide.", "In all 26 whole reactions that were checked against tabulated enthalpies (of metal halides, carbonyls and RuO₄), all four methods put the way from the gaseous precursor to the film too far uphill, by a mean 1.6 to 1.9 eV a molecule (47% to 57% of the mean size). Their spread doesn't show this error, and how it's shared among the steps is unknown.", "A random 162 steps were searched again on PET-MAD alone, about three times as hard and from another seed. In rev-vdW-DF2 its top was over 0.1 eV lower (about 14% of a typical barrier) in 24, and that much higher in 11. Only 10 of the lower ones were converged saddles that lead to the products, and those were at most 0.5 eV lower.", "As a test of the program alone, VASP made r²SCAN+rVV10 single points on the same structures for 1099 steps of smaller fragments without spin. Its barriers differed from our DFT code's by a mean 0.004 eV (0.6% of their mean size), and by at most 0.03."], "outcome": "The top is a saddle that was converged on DFT's forces, with a negative curvature along its mode. DFT relaxations from its two sides gave the structures before and after it. Those could stop at 0.05 eV/Å, so either may be a shelf and no true minimum.", "top_above_the_reactants_eV": {"rev-vdW-DF2": 0.78, "r²SCAN+rVV10": 0.72, "optB88-vdW": 0.86, "RPBE": 0.97, "range": "0.25 eV, 30% of their mean size (0.14 eV without RPBE)"}, "reaction_energy_eV": {"rev-vdW-DF2": -0.03, "r²SCAN+rVV10": -0.07, "optB88-vdW": 0.07, "RPBE": 0.04, "range": "0.14 eV, of values near zero (0.14 eV without RPBE)", "signs": "differ"}, "rates": {"about": "By transition-state theory, at kT/h over the highest in free energy of the top and the two sides, with no tunnelling, diffusion or count of equivalent paths. Where two fragments meet, a constant is per site, and is to be multiplied by both coverages. The adsorbate's atoms vibrate harmonically on a rigid slab, with imaginary modes and those under 50 cm⁻¹ raised to that, which understates the entropy of what is loosely bound.", "°C": [200, 300, 400], "forward": {"rev-vdW-DF2_zero_point_change_to_the_top_eV": -0.06, "rev-vdW-DF2_prefactor_over_the_top_at_300_°C_per_s": "2.8e+12", "log10_rate_constant_per_s": {"rev-vdW-DF2": [4.7, 6.1, 7.1], "r²SCAN+rVV10": [5.3, 6.6, 7.5], "optB88-vdW": [3.9, 5.4, 6.5], "RPBE": [2.7, 4.4, 5.6], "range": [2.6, 2.2, 1.9], "range_without_RPBE": [1.4, 1.2, 1.0]}}, "backward": {"rev-vdW-DF2_zero_point_change_to_the_top_eV": -0.07, "rev-vdW-DF2_prefactor_over_the_top_at_300_°C_per_s": "1.4e+12", "log10_rate_constant_per_s": {"rev-vdW-DF2": [4.2, 5.6, 6.6], "r²SCAN+rVV10": [4.3, 5.7, 6.7], "optB88-vdW": [4.4, 5.8, 6.8], "RPBE": [2.9, 4.6, 5.7], "range": [1.5, 1.2, 1.1], "range_without_RPBE": [0.2, 0.2, 0.2]}}}, "in_rev-vdW-DF2": {"apart": {"Al(C2H5)F*": "Al to 2 Al and 2 Ir; F to 1 Al", "AlF*": "Al to 2 Al and 2 Ir", "C2H5*": "C to 1 Ir"}, "along_the_path": {"before": {"eV_against_the_top_on_the_structures_mesh": -0.79, "parting_Al1–C2_Å": 1.96, "bonded": "Al to 2 Al and 2 Ir; F to 1 Al"}, "top": {"eV_against_the_top_on_the_structures_mesh": 0.0, "parting_Al1–C2_Å": 2.62, "bonded": "Al to 2 Al and 2 Ir; C to 1 Al"}, "after": {"eV_against_the_top_on_the_structures_mesh": -0.84, "parting_Al1–C2_Å": 4.26, "bonded": "Al to 2 Al and 2 Ir; C to 1 Ir"}}, "at_the_top": {"bonds_to_the_slab_Å": {"Al1–Ir(s)": [2.46, 2.48], "Al1–Al(s)": [2.65, 3.0], "C2–Al(s)": [2.13]}, "own_bonds_Å": {"C2–H3": 1.11, "C2–H4": 1.14, "C2–C5": 1.53, "C5–H6": 1.1, "C5–H7": 1.1, "C5–H8": 1.1, "Al1–F9": 1.66}, "bader_charge_e": 0.55, "bader_charges_e": {"Al1": 2.08, "C2": -0.67, "H3": -0.01, "H4": -0.01, "C5": 0.03, "H6": -0.0, "H7": 0.01, "H8": -0.0, "F9": -0.87}, "work_function_eV": {"clean": 5.22, "with_it": 5.29}, "d_band_centre_of_the_bonded_atoms_when_clean_eV": -1.69, "largest_move_of_a_slab_atom_Å": 0.15, "wavenumbers_cm-1": "173i 71 90 98 112 183 191 208 222 262 343 501 819 841 923 978 1142 1166 1342 1353 1414 1430 2538 2875 2894 2957 2982", "structure_Å": "Al1 0.00 0.00 1.76; C2 1.90 -1.78 2.08; H3 0.97 -1.96 2.66; H4 2.22 -2.85 1.90; C5 2.97 -1.10 2.94; H6 3.95 -1.11 2.42; H7 3.09 -1.61 3.91; H8 2.73 -0.05 3.14; F9 -0.20 0.16 3.41; Al(s) 1.72 -1.09 0.07; Al(s) -1.91 1.41 -0.07; Ir(s) 0.73 1.37 -0.16; Ir(s) -1.02 -1.08 -0.20"}}, "run_times": ["a search for a fragment's poses with the learned potential PET-MAD (73 atoms): 482 s on 16 vCPUs (Intel Xeon).", "a search for a step's saddles with the learned potential PET-MAD (73 atoms): 868 s on 16 vCPUs (AMD EPYC).", "rev-vdW-DF2 search for a saddle and its ends in our DFT code, with the learned potential PET-MAD choosing the steps (73 atoms): 3,596 s on 16 vCPUs (AMD EPYC).", "rev-vdW-DF2 relaxation of a slab in our DFT code (64 atoms): 18 s on 16 vCPUs (AMD EPYC).", "rev-vdW-DF2 single point on a slab in our DFT code, with a search for lower electronic states, 3 runs (64 to 73 atoms): 13 to 226 s each on 16 vCPUs (AMD EPYC).", "r²SCAN+rVV10 single point on a slab in our DFT code, with a search for lower electronic states, 2 runs (64 to 73 atoms): 79 to 197 s each on 16 vCPUs (AMD EPYC, Intel Xeon).", "optB88-vdW single point on a slab in our DFT code, with a search for lower electronic states, 2 runs (64 to 73 atoms): 30 to 97 s each on 16 vCPUs (AMD EPYC, Intel Xeon).", "RPBE single point on a slab in our DFT code, with a search for lower electronic states, 2 runs (64 to 73 atoms): 19 to 32 s each on 16 vCPUs (AMD EPYC).", "searches for saddles and their ends with a learned potential, and not DFT (73 atoms): 30 s on one shared H100.", "rev-vdW-DF2 force constants of an adsorbate by finite differences in our DFT code, 2 runs (73 atoms): 312 to 372 s each on 16 vCPUs (AMD EPYC)."]}